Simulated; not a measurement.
{"formula": "BaIrO3", "space_group": "Pm-3m", "property": "relaxed structure and ground state", "method": {"name": "PBEsol", "program": "dft", "in_general": "The crystal is relaxed with density functional theory in a plane-wave PAW code, using PBEsol, a GGA functional, with spin. DFT starts from a learned potential's guess (PET-MAD or PET-OMat) where that lies near the starting structure, and from the starting structure too where the guess goes far. A few collinear magnetic orders are tried wherever a moment survives, and the relaxation keeps the starting symmetry unless such an order lowers it. All this is at 0 K, for perfectly ordered crystals, without zero-point energy, spin–orbit coupling, a Hubbard U or long-range dispersion forces."}, "values": {"volume_Å3_per_atom": 12.8, "density_g_per_cm3": 9.8, "formation_energy_eV_per_atom": -1.591, "band_gap_eV": 0.0, "magnetic_order": "none"}, "structure": {"cell": {"a": 4}, "sites": [["Ba", "1a", 0, 0, 0], ["Ir", "1b", 0.5, 0.5, 0.5], ["O", "3c", 0, 0.5, 0.5]], "relaxed_in": "PBEsol", "starting_structure": "a calculated one from the Materials Project", "before_relaxation": {"space_group": "Pm-3m", "cell": {"a": 4.077}, "sites": [["Ba", "1a", 0, 0, 0], ["Ir", "1b", 0.5, 0.5, 0.5], ["O", "3c", 0, 0.5, 0.5]]}}, "notes_on_the_results": {"notes": ["Relaxed BaIrO₃: space group Pm-3m, 5 atoms in the primitive cell, 12.80 Å³ per atom, 9.80 g/cm³", "Neighbours: Ba has 12 O at 2.83 Å [BaO₁₂ cuboctahedron]. Ir has 6 O at 2.00 Å [IrO₆ octahedron]. O has 2 Ir at 2.00 Å (180° apart) and 4 Ba at 2.83 Å. The shortest Ba–Ir distance is 3.46 Å.", "Formation energy: −1.591 eV per atom, from bcc Ba (space group Im-3m), fcc Ir (space group Fm-3m) and O₂ molecules.", "Magnetism: no moments. Weak ones appear on a coarse mesh of k-points, but not on the finest.", "Band gap (PBEsol): none, so it is a metal. The density of states at the Fermi level, averaged over about 0.1 eV, is 0.78 per eV per atom."]}, "run_times": {"this_calculation": ["The learned potential PET-MAD, first guess at the structure, which DFT may not use (5 atoms): 11 s on 4 vCPUs (AMD EPYC).", "PBEsol single point, 16 runs: from 3 s (5 atoms, 7×7×7 k-mesh, light settings) to 9 s (5 atoms, 1,372 k-points, spin-polarised) on 4 vCPUs, summing to 80 s.", "PBEsol relaxation (5 atoms, 9×9×9 k-mesh, spin-polarised, 5 steps): 10 s on 4 vCPUs (Intel Xeon).", "PBEsol single point with band energies (5 atoms, 686 k-points, bands at 140 k-points): 8 s on 4 vCPUs (Intel Xeon).", "Together these used 7.3 vCPU-minutes."]}}